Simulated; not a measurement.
{"formula": "Ti4NbIr", "space_group": "C2/m", "property": "plasma frequency and Fermi velocity", "method": {"name": "r²SCAN", "program": "The DFT code and BoltzTraP2 26.3.1", "known_error": "In our tests on 28 metals, its plasma frequencies missed the measured ones by 13% in the median and were mostly too high, most of all in the magnets Fe and FeSn, at 1.7 and 2.6 times the measured."}, "notes": ["BoltzTraP2 interpolated the bands from 774 irreducible k-points. The sums over the Fermi surface are at 300 K, without spin–orbit coupling. The plasma frequency is Drude's, unscreened. All electrons are taken to have one mean free path λ, which isn't calculated. Correlations that make electrons heavier are left out.", "These are the figures of the magnetic order that is given, and can change much with that order."], "caution": "The crystal's structure or ground state is in some doubt; see the notes after the results.", "values": {"plasma_frequency_eV": 3.11, "rms_fermi_velocity_1e5_m_per_s": 2.37, "resistivity_times_mean_free_path_1e-16_ohm_m2": 13.2, "lowest_plasma_frequency_eV": 2.72, "highest_plasma_frequency_eV": 3.6, "resistivity_times_mean_free_path_along_best_axis_1e-16_ohm_m2": 10.2, "resistivity_times_mean_free_path_along_worst_axis_1e-16_ohm_m2": 16.7}, "structure": {"cell": {"a": 9.652, "b": 4.418, "c": 5.653, "beta": 125.71}, "sites": [["Ti", "4i", 0.3221, 0, 0.6743], ["Ti", "4i", 0.3404, 0, 0.187], ["Nb", "2a", 0, 0, 0], ["Ir", "2c", 0, 0, 0.5]], "relaxed_in": "r²SCAN", "starting_structure": "a calculated one from the Alexandria database"}, "ground_state": {"method": "r²SCAN", "program": "dft", "energy_above_hull_meV_per_atom": 22, "magnetic_order": "antiferromagnetic"}, "notes_on_the_results": {"notes": ["The plasma frequency is 3.60 eV at 2° from c, 2.95 along b and 2.72 at 2° from the normal to the bc plane, with a root mean square of 3.11. On their own k-mesh, these sums have 1.08 states per eV and atom at the Fermi level.", "The resistivity times λ is 10.2 × 10⁻¹⁶ Ω m² at 4° from c, 14.2 along b and 16.7 at 4° from the normal to the bc plane, with a harmonic mean of 13.2.", "The remaining notes are on the crystal's structure and ground state.", "Only some starts reach its moments, and DFT often gives such a metal moments that the real one lacks, so this one's may not be real."]}, "run_times": {"this_property": ["r²SCAN single point with band energies, 6 runs (12 atoms, 486 k-points, spin-polarised): from 44 s (bands at 105 k-points) to 69 s (bands at 320 k-points) on 16 vCPUs (AMD EPYC), summing to 5.6 min.", "BoltzTraP2, band interpolation and Boltzmann transport, 3 runs (12 atoms, 24 bands): from 6 s (105 irreducible k-points) to 9 s (774 irreducible k-points) on 4 vCPUs (AMD EPYC), summing to 22 s.", "Together these used 91 vCPU-minutes."]}}